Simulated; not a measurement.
{"formula": "SmCo12B6", "space_group": "R-3m", "property": "magnetic ground state among collinear orders", "method": {"name": "r²SCAN", "program": "our DFT code", "known_error": "On metals of V to Ni other than oxides and halides in our tests, it told rightly whether a magnet has a net moment or is an antiferromagnet in 82 of 96, made strong magnets' net moments 14% too large on average, and gave moments to 13 of 22 that have no magnetic order. Its competing phases and elements may have used one too. Put on one zero, their energies agreed within 0.13 meV per atom in nine of ten, but about one magnetic run in fifty ended in another state."}, "notes": ["The moments are spins alone, and a site's is that within a sphere whose radius is about 0.4 of its atom's shortest bond.", "A label such as Co1 counts that element's sites, in the structure's order.", "Moments that are too large can reverse the polarisation's sign, as they do in iron.", "Sm is calculated as trivalent, with its 4f electrons held in the core, so their moment and levels are left out. Its PAW file is pslibrary's, regenerated with an added f projector that was set by agreement with VASP.", "r²SCAN puts the magnetic metals Cr, Fe and Co too low in energy beside many of their compounds, so one that has been made can seem unstable, most of all where that element is among its competing phases.", "In our tests r²SCAN made most magnetic metals' net moments too large, a few by over half. A weak moment can be several times too large, and even a large one may not be real."], "caution": "Some of these results are doubtful; see the notes after them.", "values": {"magnetic_order_without_4f_moments": "ferromagnetic", "kind_of_order_is_decided_in_this_method": true, "net_moment_without_4f_moments_μB_per_formula_unit": 9.58, "magnetisation_without_4f_moments_T": 0.6, "site_moments_without_4f_moments_μB": {"Sm": -0.09, "Co1": 0.46, "Co2": 1.35, "B": -0.07}, "spin_polarisation_at_fermi_level_percent_without_4f_moments": -28, "list_of_orders": [{"order": "parallel spins", "energy_meV_per_magnetic_atom": 0}, {"order": "spins opposed in none of the Co2–Co2 pairs at 2.44 Å, 1/12 of the Co1–Co2 pairs at 2.47 Å and 1/6 of the Co2–Co2 pairs at 2.51 Å", "energy_meV_per_magnetic_atom": 9.1}, {"order": "spins opposed in none of the Co2–Co2 pairs at 2.44 Å, half of the Co1–Co2 pairs at 2.47 Å and all of the Co2–Co2 pairs at 2.51 Å", "energy_meV_per_magnetic_atom": 66}, {"order": "spins opposed in all of the Co2–Co2 pairs at 2.44 Å and none at 2.51 Å (1.4 μB on only half of the Co)", "energy_meV_per_magnetic_atom": 82}]}, "structure": {"cell": {"a": 9.365, "c": 7.376}, "sites": [["Sm", "3a", 0, 0, 0], ["Co", "18g", 0.3669, 0, 0.5], ["Co", "18h", 0.0911, 0.9089, 0.3684], ["B", "18h", 0.1485, 0.8515, 0.6215]], "relaxed_in": "r²SCAN", "starting_structure": "a calculated one from the Materials Project"}, "measured": ["The measured magnetic order is ferromagnetic (quoted by Vallet-Simond et al., Journal of Applied Physics, 2024). The calculation holds the 4f electrons of Sm in the core, and so leaves out their moments.", "A real order can be non-collinear, or repeat over a longer distance than any of the few arrangements that are calculated."], "ground_state": {"method": "r²SCAN", "program": "our DFT code", "energy_above_hull_meV_per_atom": 8}, "notes_on_the_results": {"notes": ["By their coarse meshes of k-points, the list's energies can be several meV off.", "The polarisation is averaged over about 0.1 eV, and is negative since it favours the minority spin.", "This is the lowest state found from 12 collinear starts. The list's distances and energies, per magnetic atom, are from rougher runs with fewer k-points, on the structure relaxed from parallel spins. With the two compared states relaxed and with the full k-points, the best other state lies 6.5 meV per magnetic atom higher. The best other state turns over less often than the simplest orders do, as with two layers up and two down, or unevenly, as with one spin in four. Against parallel spins, the lowest of the simplest lies at +66 meV per magnetic atom in the rougher runs. The list leaves out further states, from +78 up. The atoms that count as magnetic here are half of the Co."]}}